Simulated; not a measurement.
{"layers_of": "CH3O", "formula": "CH3O", "series": "Only the coverage changes.", "face": "HfSi(210)", "about": "Part of a network of reactions for the thermal atomic layer deposition of HfSi on itself. The slab was cut from the crystal at rev-vdW-DF2's lattice (a = 6.878, b = 3.778, c = 5.234 Å), and is 6.0 Å thick, with its lowest 42% of atoms held and Si outermost. In rev-vdW-DF2 it had the lowest surface energy of 39 endings of 9 low-index faces that aren't polar, each in its smallest cell, at chemical potentials midway between those of the film's equilibria with its two neighbouring solids. In rev-vdW-DF2's tests of this slab with Cl, CO and an adatom, a finer k-mesh than the energies' moved an energy of adsorption by up to 0.004 eV (0.2%), a wider cell (where the site was the same) by 0.009 eV (0.5%), and more held layers by 0.07 eV (4.1%), where the percentages are of those energies' mean size.", "method": "Plane-wave PAW DFT in our DFT code. rev-vdW-DF2 made the structures and vibrations, from starts that learned potentials proposed, and r²SCAN+rVV10, optB88-vdW and RPBE are single points on those structures. optB88-vdW is close kin to rev-vdW-DF2, so their agreement shows little. RPBE has no dispersion, so it binds large fragments too weakly, to the slab and to each other. A star marks what is adsorbed. Energies are electronic, with no zero-point energy unless they say so. PET-MAD ran with D3 dispersion. The slab is Hf24Si24, with its lowest 20 atoms held, in a cell of 1.07 nm² by 25 Å, with a dipole correction. Its k-mesh is 2×2 shifted for structures and 3×3 for energies, which are extrapolated from a Gaussian smearing of 0.2 eV. Each energy had a search for lower electronic states. rev-vdW-DF2's also tested for a magnet, and the other methods have spin only where it found one. Each layer is the lowest that was found with every copy whole and touching the slab, and with no atom of the slab over about 1.8 Å from its site. It has to repeat with the cell, so an order that doesn't fit is missed. Copies may not come within bonding distance, of about 1.25 single bonds, except by metal, Si or B atoms, or as bare P. Nothing here tests a layer against breaking up, or against a compound of the film.", "known_errors": ["Against 9 binding energies of H, O and small molecules on Ru, Rh and Ir, derived from measurements, the mean absolute error was 0.33 eV (29% of the mean size) in rev-vdW-DF2, 0.49 (43%) in r²SCAN+rVV10, 0.33 (29%) in optB88-vdW and 0.29 (25%) in RPBE. In rev-vdW-DF2, all of them were too strong. RPBE's error is mostly that of NH₃ and two alkanes, which it binds too weakly or not at all. In rev-vdW-DF2, 7 differences between them of over 0.2 eV (0.61 on average) were 25% off, and 100% had the right sign. So rev-vdW-DF2 missed our pass mark (0.2 eV and 25%, with differences under 50% off and 85% right in sign). Trends between faces are barely tested. No measured case had a halogen, a precursor or a large ligand, or was on Mo or a compound.", "Against the 7 densest layers seen in vacuum on Ru and Rh, the mean absolute error was 0.10 of a layer (17% of the mean size) in rev-vdW-DF2, 0.14 (23%) in r²SCAN+rVV10, 0.10 (17%) in optB88-vdW and 0.08 (14%) in RPBE. Ours end where one more molecule binds by under 30 kT, partly at assumed temperatures, and Cl's and Br's were 56% and 31% too dense in rev-vdW-DF2, though slow sticking may limit the measured ones. Against 2 measured falls of binding with coverage on Ru, the mean absolute error was 0.18 eV (41% of the mean size) in rev-vdW-DF2, 0.15 (34%) in r²SCAN+rVV10, 0.18 (40%) in optB88-vdW and 0.07 (16%) in RPBE. So rev-vdW-DF2 met our pass mark (20% in the layers, and 0.2 eV and 50% in the falls). No measured case was of a large ligand, or on Mo or a compound.", "For 42 random fragments and faces, a search twice as long from another seed differed by 0.010 eV a copy on average over 216 counts (4% of their mean change with coverage), and 0.24 at worst, where no atom of the slab had moved by over 0.8 Å. Where one had, it was 0.037 eV a copy on average over 69 counts (11% of their mean change with coverage), and 0.23 at worst.", "In 54 random cases with no spin in the narrower cells, VASP's r²SCAN+rVV10 gave the changes in a copy's mean energy with coverage within 0.011 eV of this program's on average (2.4% of their mean size), and 0.05 eV at worst."], "search": "At each count the learned potential PET-MAD began 80 to 96 relaxations, of ordered and random arrangements and of changes to the lowest. Another learned potential also ranked the lowest, with short anneals. DFT relaxed up to 5 of each count, and a lower one may exist.", "reaction": "CH4(g) + H2O(g) → CH3O* + 1.5 H2(g)", "how_to_read": "A further copy's energy is the mean for those added since the row before. Structures have z from the clean slab's highest atom, and leave out H. Distances between copies leave out H. Only the last listed copy vibrates, with everything else still, and it needn't be a typical one.", "clean_face_in_rev-vdW-DF2": {"sides_Å": [[11.48, 0.0], [-4.77, 9.32]], "repeats_of_its_smallest_cell": 2, "work_function_eV": 4.4, "highest_atoms_Å": "Si 4.94 3.32 -0.71; Si 2.56 7.98 -0.71; Si -0.15 2.08 -0.71; Si -2.54 6.73 -0.71; Hf 2.24 3.33 -0.88; Hf -0.15 7.99 -0.88; Hf 7.37 4.53 -0.87; Hf 4.98 9.19 -0.87; Hf 4.35 5.90 -0.44; Hf 6.74 1.24 -0.44; Hf -0.80 4.75 -0.43; Hf 1.59 0.09 -0.43; Si 1.60 5.85 -0.01; Si 3.99 1.19 -0.01; Si 6.65 7.20 0.00; Si 9.04 2.55 0.00"}, "layers": [{"copies": 1, "per_nm²": 0.9, "each_further_copy_eV": {"rev-vdW-DF2": -0.36, "r²SCAN+rVV10": -0.28, "optB88-vdW": -0.5, "RPBE": 0.15, "range": "0.65 eV, 202% of their mean size (0.22 eV without RPBE)", "signs": "differ, but only by RPBE's"}, "in_rev-vdW-DF2": {"copies_by_their_bonds": {"O to 1 Hf": 1}, "bonds_to_the_slab_Å": {"O–Hf": "1.90"}, "mean_bader_charge_e": -0.57, "work_function_eV": 4.18, "largest_move_of_a_slab_atom_Å": 0.37, "the_last_copy's_wavenumbers_cm-1": "15i 28 72 173 190 433 1137 1138 1158 1424 1435 1437 2899 2961 2966", "structure_Å": "C 6.98 0.81 3.18; O 6.82 1.00 1.81"}}, {"copies": 2, "per_nm²": 1.9, "each_further_copy_eV": {"rev-vdW-DF2": -0.39, "r²SCAN+rVV10": -0.3, "optB88-vdW": -0.53, "RPBE": 0.13, "range": "0.66 eV, 196% of their mean size (0.23 eV without RPBE)", "signs": "differ, but only by RPBE's"}, "mean_of_all_copies_eV": {"rev-vdW-DF2": -0.38, "r²SCAN+rVV10": -0.29, "optB88-vdW": -0.52, "RPBE": 0.14}, "in_rev-vdW-DF2": {"copies_by_their_bonds": {"O to 1 Hf": 2}, "bonds_to_the_slab_Å": {"O–Hf": "1.90"}, "to_the_nearest_other_copy_Å": "5.18", "mean_bader_charge_e": -0.58, "work_function_eV": 3.99, "largest_move_of_a_slab_atom_Å": 0.37, "the_last_copy's_wavenumbers_cm-1": "16i 25 73 174 188 431 1136 1138 1158 1422 1435 1435 2891 2956 2958", "structure_Å": "C 4.47 5.45 3.19; O 4.40 5.69 1.82; C 6.76 0.76 3.19; O 6.78 1.02 1.82"}}, {"copies": 4, "per_nm²": 3.7, "each_further_copy_eV": {"rev-vdW-DF2": -0.3, "r²SCAN+rVV10": -0.2, "optB88-vdW": -0.46, "RPBE": 0.25, "range": "0.71 eV, 235% of their mean size (0.26 eV without RPBE)", "signs": "differ, but only by RPBE's"}, "mean_of_all_copies_eV": {"rev-vdW-DF2": -0.34, "r²SCAN+rVV10": -0.25, "optB88-vdW": -0.49, "RPBE": 0.2}, "in_rev-vdW-DF2": {"copies_by_their_bonds": {"O to 1 Hf": 4}, "bonds_to_the_slab_Å": {"O–Hf": "1.91"}, "to_the_nearest_other_copy_Å": "4.80 to 4.94", "mean_bader_charge_e": -0.59, "work_function_eV": 3.84, "largest_move_of_a_slab_atom_Å": 0.36, "the_last_copy's_wavenumbers_cm-1": "44 46 74 171 188 436 1135 1139 1148 1421 1435 1436 2885 2942 2953", "structure_Å": "C 1.54 0.91 3.10; O 1.47 0.37 1.82; C 6.34 0.65 3.12; O 6.70 1.00 1.82; C 3.90 5.25 3.10; O 4.31 5.64 1.82; C -1.45 4.66 3.13; O -0.99 4.83 1.83"}}, {"copies": 6, "per_nm²": 5.6, "each_further_copy_eV": {"rev-vdW-DF2": 0.15, "r²SCAN+rVV10": 0.25, "optB88-vdW": -0.02, "RPBE": 1.09, "range": "1.11 eV, 294% of their mean size (0.27 eV without RPBE)", "signs": "too near zero to tell"}, "mean_of_all_copies_eV": {"rev-vdW-DF2": -0.18, "r²SCAN+rVV10": -0.08, "optB88-vdW": -0.33, "RPBE": 0.5}, "in_rev-vdW-DF2": {"copies_by_their_bonds": {"O to 1 Hf": 6}, "bonds_to_the_slab_Å": {"O–Hf": "1.91 to 1.93"}, "to_the_nearest_other_copy_Å": "3.18 to 3.34", "mean_bader_charge_e": -0.58, "work_function_eV": 3.57, "largest_move_of_a_slab_atom_Å": 0.35, "the_last_copy's_wavenumbers_cm-1": "72 85 160 179 200 431 1135 1139 1152 1419 1432 1435 2873 2928 2945", "structure_Å": "C 7.50 0.51 2.93; O 6.88 0.94 1.75; C 1.60 1.13 2.97; O 1.54 0.38 1.80; C 3.62 5.62 3.05; O 4.26 5.75 1.81; C -0.52 8.00 2.71; O -0.36 7.94 1.33; C 6.86 4.14 2.71; O 7.15 4.34 1.36; C -0.93 4.44 3.15; O -0.89 4.76 1.80"}}, {"copies": 8, "per_nm²": 7.5, "each_further_copy_eV": {"rev-vdW-DF2": 0.27, "r²SCAN+rVV10": 0.34, "optB88-vdW": 0.1, "RPBE": 1.33, "range": "1.23 eV, 241% of their mean size (0.24 eV without RPBE)", "signs": "agree"}, "mean_of_all_copies_eV": {"rev-vdW-DF2": -0.06, "r²SCAN+rVV10": 0.02, "optB88-vdW": -0.22, "RPBE": 0.7}, "in_rev-vdW-DF2": {"copies_by_their_bonds": {"O to 1 Hf": 8}, "bonds_to_the_slab_Å": {"O–Hf": "1.91 to 1.95"}, "to_the_nearest_other_copy_Å": "3.09 to 3.23", "mean_bader_charge_e": -0.58, "work_function_eV": 3.44, "largest_move_of_a_slab_atom_Å": 0.37, "the_last_copy's_wavenumbers_cm-1": "76 93 140 185 205 447 1130 1134 1140 1412 1427 1437 2871 2919 2947", "structure_Å": "C 6.60 1.62 3.10; O 6.68 1.21 1.77; C 1.49 -0.06 3.17; O 1.49 0.11 1.79; C 3.33 6.14 2.87; O 4.14 5.90 1.75; C -0.28 7.50 2.71; O -0.35 7.81 1.36; C 9.61 -0.13 2.72; O 9.53 -0.19 1.34; C 3.02 2.86 2.55; O 2.28 3.23 1.42; C 7.07 5.14 2.67; O 7.13 4.56 1.41; C -0.82 3.89 2.96; O -0.85 4.61 1.76"}}, {"copies": 10, "per_nm²": 9.4, "mean_of_all_copies_eV": {"rev-vdW-DF2": 0.13, "r²SCAN+rVV10": 0.19, "optB88-vdW": -0.03, "RPBE": 1.05}, "in_rev-vdW-DF2": {"copies_by_their_bonds": {"O to 2 Hf": 5, "O to 1 Hf": 4, "O to 1 Hf and 1 Si": 1}, "bonds_to_the_slab_Å": {"O–Hf": "1.93 to 2.27", "O–Si": "1.80"}, "to_the_nearest_other_copy_Å": "2.72 to 3.11", "mean_bader_charge_e": -0.66, "work_function_eV": 2.97, "largest_move_of_a_slab_atom_Å": 1.14, "the_last_copy_is_bonded": "O to 1 Hf and 1 Si", "the_last_copy's_wavenumbers_cm-1": "156 247 251 323 349 425 960 1134 1154 1401 1433 1449 2942 3019 3083", "structure_Å": "C 2.40 2.69 2.40; O 1.65 2.40 1.23; C 5.56 4.14 2.26; O 5.75 4.97 1.13; C 7.01 1.26 3.12; O 6.76 1.05 1.77; C 8.37 5.82 2.30; O 8.51 4.97 1.17; C -3.18 8.95 3.83; O -3.02 9.09 2.45; C 10.47 1.43 2.43; O 10.83 0.65 1.30; C -0.20 8.36 2.70; O -0.22 7.83 1.41; C 5.08 7.62 2.46; O 4.52 7.71 1.16; C -0.51 4.49 3.45; O -0.43 4.58 2.06; C 2.32 6.33 2.40; O 2.67 5.66 1.17"}}, {"copies": 11, "per_nm²": 10.3, "mean_of_all_copies_eV": {"rev-vdW-DF2": 0.22, "r²SCAN+rVV10": 0.27, "optB88-vdW": 0.05, "RPBE": 1.15}, "in_rev-vdW-DF2": {"copies_by_their_bonds": {"O to 2 Hf": 5, "O to 1 Hf": 4, "O to 2 Hf and 1 Si": 1, "O to 1 Hf and 1 Si": 1}, "bonds_to_the_slab_Å": {"O–Hf": "1.94 to 2.49", "O–Si": "1.89 to 1.90"}, "to_the_nearest_other_copy_Å": "2.70 to 3.02", "mean_bader_charge_e": -0.69, "work_function_eV": 2.75, "largest_move_of_a_slab_atom_Å": 1.52, "the_last_copy_is_bonded": "O to 2 Hf", "the_last_copy's_wavenumbers_cm-1": "173 206 232 298 311 397 998 1121 1177 1405 1431 1452 2902 2968 3026", "structure_Å": "C 3.67 2.09 2.07; O 3.09 1.63 0.80; C -0.31 7.88 2.47; O -0.90 8.22 1.22; C 2.16 0.13 4.28; O 2.05 0.06 2.90; C -0.48 1.21 2.34; O -0.08 0.45 1.19; C 4.16 5.39 3.27; O 4.42 5.47 1.90; C -1.30 4.81 3.21; O -1.22 5.10 1.86; C 1.48 4.17 2.23; O 0.96 3.62 1.03; C 7.16 7.02 2.99; O 7.69 7.20 1.68; C 3.83 8.38 2.49; O 3.93 9.24 1.36; C 6.54 1.18 3.99; O 6.58 1.03 2.60; C 7.40 3.80 2.20; O 6.88 3.27 0.98"}}, {"copies": 13, "per_nm²": 12.2, "mean_of_all_copies_eV": {"rev-vdW-DF2": 0.52, "r²SCAN+rVV10": 0.57, "optB88-vdW": 0.36, "RPBE": 1.54}, "in_rev-vdW-DF2": {"copies_by_their_bonds": {"O to 1 Hf": 5, "O to 2 Hf": 4, "O to 1 Hf and 1 Si": 3, "C to 1 Hf; O to 2 Hf and 1 Si": 1}, "bonds_to_the_slab_Å": {"C–Hf": "2.63", "O–Hf": "1.95 to 2.38", "O–Si": "1.77 to 1.97"}, "to_the_nearest_other_copy_Å": "2.49 to 2.73", "mean_bader_charge_e": -0.71, "work_function_eV": 2.71, "largest_move_of_a_slab_atom_Å": 1.72, "the_last_copy_is_bonded": "O to 1 Hf and 1 Si", "the_last_copy's_wavenumbers_cm-1": "251 269 318 369 416 495 975 1108 1141 1421 1446 1474 2964 3022 3102", "structure_Å": "C 2.56 3.92 2.21; O 3.31 4.16 1.01; C -0.80 8.21 1.63; O -1.65 8.94 0.75; C 7.12 0.81 3.49; O 7.09 0.75 2.09; C 6.08 3.89 2.34; O 6.02 4.63 1.15; C 0.69 2.03 3.84; O 0.54 1.74 2.48; C -3.49 8.31 4.18; O -3.18 8.70 2.87; C 2.05 7.05 2.55; O 2.36 6.45 1.29; C 4.78 6.11 4.18; O 4.65 6.12 2.80; C -0.42 5.46 3.48; O -0.41 5.17 2.12; C 9.39 2.79 2.61; O 9.83 2.83 1.26; C 5.18 8.70 2.22; O 4.53 8.17 1.09; C 8.32 5.83 2.21; O 8.57 5.05 1.05; C 4.24 1.38 2.78; O 4.65 1.61 1.43"}}, {"copies": 14, "per_nm²": 13.1, "mean_of_all_copies_eV": {"rev-vdW-DF2": 0.78, "r²SCAN+rVV10": 0.8, "optB88-vdW": 0.64, "RPBE": 1.86}, "in_rev-vdW-DF2": {"copies_by_their_bonds": {"O to 1 Hf": 3, "O to 2 Hf and 1 Si": 3, "O to 1 Hf and 1 Si": 3, "O to 1 Si": 3, "C to 1 Si; O to 2 Hf and 1 Si": 1, "C to 1 Hf; O to 2 Hf and 1 Si": 1}, "bonds_to_the_slab_Å": {"C–Hf": "2.75", "C–Si": "2.41", "O–Hf": "2.01 to 2.68", "O–Si": "1.69 to 1.92"}, "to_the_nearest_other_copy_Å": "2.47 to 2.73", "mean_bader_charge_e": -0.79, "work_function_eV": 2.31, "largest_move_of_a_slab_atom_Å": 1.3, "the_last_copy_is_bonded": "O to 1 Hf and 1 Si", "the_last_copy's_wavenumbers_cm-1": "250 326 357 375 470 558 1000 1126 1170 1379 1407 1482 2926 3032 3138", "structure_Å": "C 7.87 0.27 3.08; O 7.70 0.46 1.72; C -1.58 8.22 1.89; O -1.32 9.03 0.71; C 1.32 0.76 3.06; O 1.15 0.56 1.70; C 1.03 7.77 1.93; O 0.69 6.80 0.92; C 4.88 5.91 3.02; O 5.21 5.97 1.64; C 7.30 3.56 2.20; O 7.56 3.12 0.86; C 0.78 3.39 1.96; O 1.15 4.27 0.86; C 2.03 6.03 4.13; O 1.91 5.56 2.82; C 9.85 2.39 3.40; O 9.73 2.25 2.02; C 5.57 8.65 1.72; O 6.32 8.09 0.60; C -1.26 5.45 3.12; O -1.38 5.23 1.76; C 7.53 6.77 3.85; O 7.57 6.63 2.45; C 5.08 1.24 2.88; O 5.30 1.35 1.47; C 3.71 3.36 2.02; O 3.11 2.44 1.12"}}, {"copies": 16, "per_nm²": 15.0, "mean_of_all_copies_eV": {"rev-vdW-DF2": 1.14, "r²SCAN+rVV10": 1.15, "optB88-vdW": 1.0, "RPBE": 2.28}, "in_rev-vdW-DF2": {"copies_by_their_bonds": {"O to 2 Hf and 1 Si": 8, "O to 1 Si": 4, "O to 1 Hf": 4}, "bonds_to_the_slab_Å": {"O–Hf": "2.09 to 2.67", "O–Si": "1.72 to 1.77"}, "to_the_nearest_other_copy_Å": "2.47 to 2.55", "mean_bader_charge_e": -0.8, "work_function_eV": 2.31, "largest_move_of_a_slab_atom_Å": 1.11, "the_last_copy_is_bonded": "O to 2 Hf and 1 Si", "the_last_copy's_wavenumbers_cm-1": "235 324 387 486 504 598 944 1084 1172 1368 1457 1502 3152 3251 3329", "structure_Å": "C 6.48 3.19 2.05; O 7.34 3.04 0.89; C 4.35 1.35 4.04; O 4.43 0.88 2.72; C 10.00 0.93 2.02; O 9.25 1.27 0.83; C 9.37 2.75 4.04; O 9.04 3.09 2.72; C 4.09 7.85 2.05; O 4.96 7.70 0.89; C 1.96 6.00 4.04; O 2.05 5.54 2.72; C 3.24 2.93 2.02; O 3.08 2.11 0.83; C -1.75 8.06 2.05; O -1.37 8.85 0.89; C 4.63 5.12 3.27; O 4.65 5.28 1.90; C 1.12 0.77 3.27; O 1.26 0.69 1.90; C 6.99 7.41 4.03; O 6.66 7.75 2.72; C 0.63 3.40 2.05; O 1.02 4.20 0.89; C 7.62 5.59 2.01; O 6.86 5.93 0.82; C -1.27 5.43 3.26; O -1.13 5.35 1.89; C 7.01 0.47 3.27; O 7.03 0.62 1.90; C 0.86 7.59 2.03; O 0.70 6.78 0.84"}}], "denser_layers": "The search stopped once further copies bound over 3.5 eV more weakly than a lone one on PET-MAD. ", "unevenness": "In rev-vdW-DF2 these counts lie above patches of a thinner and a denser layer: 14 (0.34 eV a cell). Either the copies gather into islands, or the denser layer rebuilds the face, or the cell or the search missed a lower arrangement.", "lower_structures": ["In rev-vdW-DF2, with 11 in the cell, a start in which one of the slab's atoms left its site ended 0.29 eV a cell lower, so that layer is at best metastable.", "In rev-vdW-DF2, with 13 in the cell, a start in which one of the slab's atoms left its site ended 0.24 eV a cell lower, so that layer is at best metastable."], "whether_the_methods_agree_on_further_copies": {"margin_eV": 0.05, "on_each_member's_sign": {"agree": 1, "disagree": 3, "too_close_to_tell": 1}, "on_each_pair's_order": {"agree": 8, "disagree": 0, "too_close_to_tell": 2}}, "doubts": ["Some of these results are doubtful; see the notes after them."], "notes_on_the_results": {"doubts": ["With 10, 11, 13, 14, 16 in the cell, atoms of the slab move by up to 1.7 Å, which the listed structures don't show. So those energies include a lifting of atoms or a rebuilding of the face, which wasn't searched for itself. They can lie several eV a cell above the lowest, so no further copy's energy is listed between such a row and the next."]}, "run_times": ["a search for a fragment's layers with the learned potential PET-MAD (128 atoms): 7,856 s on 16 vCPUs (AMD EPYC).", "anneals by molecular dynamics, and relaxations with a learned potential, and not DFT, 10 runs (53 to 128 atoms): 105 to 148 s each on one shared H100.", "relaxations with a learned potential, and not DFT, 10 runs (53 to 128 atoms): 1 to 4 s each on one shared H100.", "rev-vdW-DF2 relaxation of a slab in our DFT code, 43 runs (48 to 128 atoms): 53 to 755 s each on 16 vCPUs (AMD EPYC, Intel Xeon).", "rev-vdW-DF2 single point on a slab in our DFT code, with a search for lower electronic states, 12 runs (48 to 128 atoms): 46 to 903 s each on 16 vCPUs (AMD EPYC, Intel Xeon).", "r²SCAN+rVV10 single point on a slab in our DFT code, with a search for lower electronic states, 11 runs (48 to 128 atoms): 94 to 343 s each on 16 vCPUs (AMD EPYC, Intel Xeon).", "optB88-vdW single point on a slab in our DFT code, with a search for lower electronic states, 11 runs (48 to 128 atoms): 36 to 170 s each on 16 vCPUs (AMD EPYC, Intel Xeon).", "RPBE single point on a slab in our DFT code, with a search for lower electronic states, 11 runs (48 to 128 atoms): 29 to 92 s each on 16 vCPUs (AMD EPYC, Intel Xeon).", "rev-vdW-DF2 force constants of an adsorbate by finite differences in our DFT code, 10 runs (53 to 128 atoms): 321 to 1,370 s each on 16 vCPUs (AMD EPYC, Intel Xeon)."]}